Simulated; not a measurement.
{"formula": "Ba20Ru11IrO48", "space_group": "Pm", "property": "electric field gradients and quadrupole couplings", "method": {"name": "r²SCAN", "program": "dft", "known_error": "These runs use the DFT code's usual PAW data, as the ground state did."}, "notes": ["The gradients are for atoms at rest. Vzz is the tensor's principal value of largest size. A coupling is the size of eQVzz/h, for the isotope's tabulated quadrupole moment Q (Stone, IAEA, INDC(NDS)-0833, 2021). A site's number counts its element's sites in the structure's order.", "Spin–orbit coupling is left out, which can move the gradients at and beside Ir. In our tests it moved some heavy elements' by next to nothing, and Bi's in Bi₂Se₃ by over half.", "The gradients are those of the magnetic state, whose order, uneven filling of the orbitals or slight distortion can give a site a gradient or an asymmetry that the structure's symmetry forbids. Where it makes a site's atoms differ, the largest is given. An NQR line leaves out the hyperfine field of that order, which would split it.", "The gradient at Ru depends on how its open d shell is filled, which spin–orbit coupling, left out here, can change. In our tests on four salts of Fe with nearly degenerate d orbitals, the splittings were mostly 1.6 to 3 times too large.", "The remaining notes are on the crystal's structure and ground state.", "The magnetic orders were compared without spin–orbit coupling, which is strong on Ru, and can change which is lowest.", "r²SCAN can choose the wrong magnetic order, or give one to a crystal that really has none."], "caution": "Some of these results are doubtful; see the notes after them.", "values": {"sites": {"Ba1": {"Vzz_1e21_V_per_m2": 17.5, "asymmetry": 0.64, "isotope": "137Ba", "quadrupole_coupling_size_MHz": 99.9, "highest_NQR_line_MHz": 53.3}, "Ba2": {"Vzz_1e21_V_per_m2": -9.24, "asymmetry": 0.08, "isotope": "137Ba", "quadrupole_coupling_size_MHz": 52.7, "highest_NQR_line_MHz": 26.4}, "Ba3": {"Vzz_1e21_V_per_m2": 9.17, "asymmetry": 0.41, "isotope": "137Ba", "quadrupole_coupling_size_MHz": 52.3, "highest_NQR_line_MHz": 26.9}, "Ba4": {"Vzz_1e21_V_per_m2": 4.97, "asymmetry": 0.74, "isotope": "137Ba", "quadrupole_coupling_size_MHz": 28.4, "highest_NQR_line_MHz": 15.4}, "Ba5": {"Vzz_1e21_V_per_m2": 9.69, "asymmetry": 0.59, "isotope": "137Ba", "quadrupole_coupling_size_MHz": 55.3, "highest_NQR_line_MHz": 29.2}, "Ba6": {"Vzz_1e21_V_per_m2": 17.5, "asymmetry": 0.7, "isotope": "137Ba", "quadrupole_coupling_size_MHz": 99.6, "highest_NQR_line_MHz": 53.7}, "Ba7": {"Vzz_1e21_V_per_m2": -9.24, "asymmetry": 0.11, "isotope": "137Ba", "quadrupole_coupling_size_MHz": 52.7, "highest_NQR_line_MHz": 26.4}, "Ba8": {"Vzz_1e21_V_per_m2": 9.12, "asymmetry": 0.39, "isotope": "137Ba", "quadrupole_coupling_size_MHz": 52.0, "highest_NQR_line_MHz": 26.7}, "Ba9": {"Vzz_1e21_V_per_m2": 4.51, "asymmetry": 0.96, "isotope": "137Ba", "quadrupole_coupling_size_MHz": 25.7, "highest_NQR_line_MHz": 14.7}, "Ba10": {"Vzz_1e21_V_per_m2": 9.88, "asymmetry": 0.45, "isotope": "137Ba", "quadrupole_coupling_size_MHz": 56.4, "highest_NQR_line_MHz": 29.1}, "Ba11": {"Vzz_1e21_V_per_m2": 9.36, "asymmetry": 0.34, "isotope": "137Ba", "quadrupole_coupling_size_MHz": 53.4, "highest_NQR_line_MHz": 27.2}, "Ba12": {"Vzz_1e21_V_per_m2": 4.88, "asymmetry": 0.72, "isotope": "137Ba", "quadrupole_coupling_size_MHz": 27.8, "highest_NQR_line_MHz": 15.1}, "Ba13": {"Vzz_1e21_V_per_m2": 9.13, "asymmetry": 0.35, "isotope": "137Ba", "quadrupole_coupling_size_MHz": 52.1, "highest_NQR_line_MHz": 26.6}, "Ba14": {"Vzz_1e21_V_per_m2": -9.28, "asymmetry": 0.08, "isotope": "137Ba", "quadrupole_coupling_size_MHz": 53.0, "highest_NQR_line_MHz": 26.5}, "Ba15": {"Vzz_1e21_V_per_m2": 17.6, "asymmetry": 0.64, "isotope": "137Ba", "quadrupole_coupling_size_MHz": 100, "highest_NQR_line_MHz": 53.4}, "Ba16": {"Vzz_1e21_V_per_m2": 9.93, "asymmetry": 0.46, "isotope": "137Ba", "quadrupole_coupling_size_MHz": 56.7, "highest_NQR_line_MHz": 29.3}, "Ba17": {"Vzz_1e21_V_per_m2": 4.58, "asymmetry": 0.73, "isotope": "137Ba", "quadrupole_coupling_size_MHz": 26.1, "highest_NQR_line_MHz": 14.2}, "Ba18": {"Vzz_1e21_V_per_m2": 9.35, "asymmetry": 0.38, "isotope": "137Ba", "quadrupole_coupling_size_MHz": 53.4, "highest_NQR_line_MHz": 27.3}, "Ba19": {"Vzz_1e21_V_per_m2": -8.81, "asymmetry": 0.07, "isotope": "137Ba", "quadrupole_coupling_size_MHz": 50.3, "highest_NQR_line_MHz": 25.1}, "Ba20": {"Vzz_1e21_V_per_m2": 17.5, "asymmetry": 0.64, "isotope": "137Ba", "quadrupole_coupling_size_MHz": 99.9, "highest_NQR_line_MHz": 53.2}, "Ru1": {"Vzz_1e21_V_per_m2": -1.69, "asymmetry": 0.14, "isotope": "101Ru", "quadrupole_coupling_size_MHz": 18.8, "highest_NQR_line_MHz": 5.61}, "Ru2": {"Vzz_1e21_V_per_m2": 18.7, "asymmetry": 0.18, "isotope": "101Ru", "quadrupole_coupling_size_MHz": 208, "highest_NQR_line_MHz": 62.0}, "Ru3": {"Vzz_1e21_V_per_m2": -2.53, "asymmetry": 0.29, "isotope": "101Ru", "quadrupole_coupling_size_MHz": 28.2, "highest_NQR_line_MHz": 8.32}, "Ru4": {"Vzz_1e21_V_per_m2": -1.7, "asymmetry": 0.16, "isotope": "101Ru", "quadrupole_coupling_size_MHz": 19.0, "highest_NQR_line_MHz": 5.66}, "Ru5": {"Vzz_1e21_V_per_m2": 18.7, "asymmetry": 0.18, "isotope": "101Ru", "quadrupole_coupling_size_MHz": 208, "highest_NQR_line_MHz": 61.9}, "Ru6": {"Vzz_1e21_V_per_m2": -2.51, "asymmetry": 0.23, "isotope": "101Ru", "quadrupole_coupling_size_MHz": 28.0, "highest_NQR_line_MHz": 8.3}, "Ru7": {"Vzz_1e21_V_per_m2": -1.65, "asymmetry": 0.11, "isotope": "101Ru", "quadrupole_coupling_size_MHz": 18.4, "highest_NQR_line_MHz": 5.51}, "Ru8": {"Vzz_1e21_V_per_m2": -1.3, "asymmetry": 0.44, "isotope": "101Ru", "quadrupole_coupling_size_MHz": 14.5, "highest_NQR_line_MHz": 4.19}, "Ru9": {"Vzz_1e21_V_per_m2": 2.7, "asymmetry": 0.86, "isotope": "101Ru", "quadrupole_coupling_size_MHz": 30.0, "highest_NQR_line_MHz": 8.13}, "Ru10": {"Vzz_1e21_V_per_m2": -2.45, "asymmetry": 0.28, "isotope": "101Ru", "quadrupole_coupling_size_MHz": 27.2, "highest_NQR_line_MHz": 8.04}, "Ru11": {"Vzz_1e21_V_per_m2": 18.7, "asymmetry": 0.18, "isotope": "101Ru", "quadrupole_coupling_size_MHz": 208, "highest_NQR_line_MHz": 62.0}, "Ir": {"Vzz_1e21_V_per_m2": 36.5, "asymmetry": 0.0, "Vzz_axis": "at 50° to its shortest bond (to O)", "isotope": "191Ir", "quadrupole_coupling_size_MHz": 719, "highest_NQR_line_MHz": 360}, "O1": {"Vzz_1e21_V_per_m2": -7.12, "asymmetry": 0.14, "isotope": "17O", "quadrupole_coupling_size_MHz": 4.41, "highest_NQR_line_MHz": 1.32}, "O2": {"Vzz_1e21_V_per_m2": -7.31, "asymmetry": 0.26, "isotope": "17O", "quadrupole_coupling_size_MHz": 4.52, "highest_NQR_line_MHz": 1.34}, "O3": {"Vzz_1e21_V_per_m2": 6.68, "asymmetry": 0.29, "isotope": "17O", "quadrupole_coupling_size_MHz": 4.14, "highest_NQR_line_MHz": 1.22}, "O4": {"Vzz_1e21_V_per_m2": 6.06, "asymmetry": 0.24, "isotope": "17O", "quadrupole_coupling_size_MHz": 3.75, "highest_NQR_line_MHz": 1.11}, "O5": {"Vzz_1e21_V_per_m2": -7.14, "asymmetry": 0.13, "isotope": "17O", "quadrupole_coupling_size_MHz": 4.42, "highest_NQR_line_MHz": 1.32}, "O6": {"Vzz_1e21_V_per_m2": -7.29, "asymmetry": 0.26, "isotope": "17O", "quadrupole_coupling_size_MHz": 4.51, "highest_NQR_line_MHz": 1.34}, "O7": {"Vzz_1e21_V_per_m2": 6.66, "asymmetry": 0.28, "isotope": "17O", "quadrupole_coupling_size_MHz": 4.12, "highest_NQR_line_MHz": 1.22}, "O8": {"Vzz_1e21_V_per_m2": 6.03, "asymmetry": 0.24, "isotope": "17O", "quadrupole_coupling_size_MHz": 3.74, "highest_NQR_line_MHz": 1.11}, "O9": {"Vzz_1e21_V_per_m2": -7.29, "asymmetry": 0.26, "isotope": "17O", "quadrupole_coupling_size_MHz": 4.51, "highest_NQR_line_MHz": 1.34}, "O10": {"Vzz_1e21_V_per_m2": -8.38, "asymmetry": 0.44, "isotope": "17O", "quadrupole_coupling_size_MHz": 5.19, "highest_NQR_line_MHz": 1.5}, "O11": {"Vzz_1e21_V_per_m2": 6.31, "asymmetry": 0.23, "isotope": "17O", "quadrupole_coupling_size_MHz": 3.91, "highest_NQR_line_MHz": 1.16}, "O12": {"Vzz_1e21_V_per_m2": 6.92, "asymmetry": 0.29, "isotope": "17O", "quadrupole_coupling_size_MHz": 4.28, "highest_NQR_line_MHz": 1.26}, "O13": {"Vzz_1e21_V_per_m2": -8.31, "asymmetry": 0.59, "isotope": "17O", "quadrupole_coupling_size_MHz": 5.14, "highest_NQR_line_MHz": 1.46}, "O14": {"Vzz_1e21_V_per_m2": -7.14, "asymmetry": 0.13, "isotope": "17O", "quadrupole_coupling_size_MHz": 4.42, "highest_NQR_line_MHz": 1.32}, "O15": {"Vzz_1e21_V_per_m2": 6.08, "asymmetry": 0.25, "isotope": "17O", "quadrupole_coupling_size_MHz": 3.76, "highest_NQR_line_MHz": 1.12}, "O16": {"Vzz_1e21_V_per_m2": 6.67, "asymmetry": 0.29, "isotope": "17O", "quadrupole_coupling_size_MHz": 4.13, "highest_NQR_line_MHz": 1.22}, "O17": {"Vzz_1e21_V_per_m2": 5.76, "asymmetry": 0.12, "isotope": "17O", "quadrupole_coupling_size_MHz": 3.57, "highest_NQR_line_MHz": 1.07}, "O18": {"Vzz_1e21_V_per_m2": 6.92, "asymmetry": 0.13, "isotope": "17O", "quadrupole_coupling_size_MHz": 4.28, "highest_NQR_line_MHz": 1.28}, "O19": {"Vzz_1e21_V_per_m2": 6.94, "asymmetry": 0.13, "isotope": "17O", "quadrupole_coupling_size_MHz": 4.3, "highest_NQR_line_MHz": 1.29}, "O20": {"Vzz_1e21_V_per_m2": 5.77, "asymmetry": 0.15, "isotope": "17O", "quadrupole_coupling_size_MHz": 3.57, "highest_NQR_line_MHz": 1.07}, "O21": {"Vzz_1e21_V_per_m2": -5.76, "asymmetry": 0.25, "isotope": "17O", "quadrupole_coupling_size_MHz": 3.56, "highest_NQR_line_MHz": 1.06}, "O22": {"Vzz_1e21_V_per_m2": -5.31, "asymmetry": 0.31, "isotope": "17O", "quadrupole_coupling_size_MHz": 3.29, "highest_NQR_line_MHz": 0.968}, "O23": {"Vzz_1e21_V_per_m2": -8.58, "asymmetry": 0.56, "isotope": "17O", "quadrupole_coupling_size_MHz": 5.31, "highest_NQR_line_MHz": 1.51}, "O24": {"Vzz_1e21_V_per_m2": -8.72, "asymmetry": 0.51, "isotope": "17O", "quadrupole_coupling_size_MHz": 5.4, "highest_NQR_line_MHz": 1.55}, "O25": {"Vzz_1e21_V_per_m2": 5.76, "asymmetry": 0.12, "isotope": "17O", "quadrupole_coupling_size_MHz": 3.56, "highest_NQR_line_MHz": 1.07}, "O26": {"Vzz_1e21_V_per_m2": 6.95, "asymmetry": 0.15, "isotope": "17O", "quadrupole_coupling_size_MHz": 4.3, "highest_NQR_line_MHz": 1.28}, "O27": {"Vzz_1e21_V_per_m2": 6.93, "asymmetry": 0.13, "isotope": "17O", "quadrupole_coupling_size_MHz": 4.29, "highest_NQR_line_MHz": 1.28}, "O28": {"Vzz_1e21_V_per_m2": 5.77, "asymmetry": 0.12, "isotope": "17O", "quadrupole_coupling_size_MHz": 3.57, "highest_NQR_line_MHz": 1.07}, "O29": {"Vzz_1e21_V_per_m2": -5.77, "asymmetry": 0.25, "isotope": "17O", "quadrupole_coupling_size_MHz": 3.57, "highest_NQR_line_MHz": 1.06}, "O30": {"Vzz_1e21_V_per_m2": -5.32, "asymmetry": 0.31, "isotope": "17O", "quadrupole_coupling_size_MHz": 3.29, "highest_NQR_line_MHz": 0.97}, "O31": {"Vzz_1e21_V_per_m2": -5.32, "asymmetry": 0.32, "isotope": "17O", "quadrupole_coupling_size_MHz": 3.29, "highest_NQR_line_MHz": 0.969}, "O32": {"Vzz_1e21_V_per_m2": -5.74, "asymmetry": 0.25, "isotope": "17O", "quadrupole_coupling_size_MHz": 3.56, "highest_NQR_line_MHz": 1.05}}}, "structure": {"cell": {"a": 10.917, "b": 5.89, "c": 19.745, "beta": 90.06}, "sites": [["Ba", "1a", 0, 0, 0], ["Ba", "1a", 0.0127, 0, 0.6238], ["Ba", "1a", 0.1524, 0, 0.4306], ["Ba", "1a", 0.1716, 0, 0.8277], ["Ba", "1a", 0.3105, 0, 0.2241], ["Ba", "1a", 0.4992, 0, 0.0086], ["Ba", "1a", 0.5127, 0, 0.3849], ["Ba", "1a", 0.6526, 0, 0.5778], ["Ba", "1a", 0.6704, 0, 0.1805], ["Ba", "1a", 0.8101, 0, 0.7846], ["Ba", "1b", 0.0848, 0.5, 0.2844], ["Ba", "1b", 0.2223, 0.5, 0.6812], ["Ba", "1b", 0.2439, 0.5, 0.0786], ["Ba", "1b", 0.3816, 0.5, 0.8847], ["Ba", "1b", 0.3953, 0.5, 0.5096], ["Ba", "1b", 0.5844, 0.5, 0.724], ["Ba", "1b", 0.7219, 0.5, 0.3277], ["Ba", "1b", 0.7423, 0.5, 0.9307], ["Ba", "1b", 0.8816, 0.5, 0.1236], ["Ba", "1b", 0.8961, 0.5, 0.4994], ["Ru", "1a", 0.3184, 0, 0.5817], ["Ru", "1a", 0.4134, 0, 0.6971], ["Ru", "1a", 0.5035, 0, 0.8242], ["Ru", "1a", 0.8188, 0, 0.4268], ["Ru", "1a", 0.9133, 0, 0.3113], ["Ru", "1a", 1.0033, 0, 0.1843], ["Ru", "1b", 0.0762, 0.5, 0.9272], ["Ru", "1b", 0.3913, 0.5, 0.3249], ["Ru", "1b", 0.5743, 0.5, 0.0818], ["Ru", "1b", 0.8908, 0.5, 0.6845], ["Ru", "1b", 0.9812, 0.5, 0.8117], ["Ir", "1b", 0.4811, 0.5, 0.1962], ["O", "1a", 0.0887, 0, 0.2772], ["O", "1a", 0.2334, 0, 0.6742], ["O", "1a", 0.388, 0, 0.8944], ["O", "1a", 0.4151, 0, 0.5021], ["O", "1a", 0.5888, 0, 0.7313], ["O", "1a", 0.7334, 0, 0.3343], ["O", "1a", 0.8878, 0, 0.1139], ["O", "1a", 0.9158, 0, 0.5064], ["O", "1b", 0.1611, 0.5, 0.8345], ["O", "1b", 0.3073, 0.5, 0.2298], ["O", "1b", 0.4795, 0.5, 1.0018], ["O", "1b", 0.5057, 0.5, 0.3956], ["O", "1b", 0.6609, 0.5, 0.1746], ["O", "1b", 0.8057, 0.5, 0.7775], ["O", "1b", 0.979, 0.5, 0.0065], ["O", "1b", 1.0059, 0.5, 0.6141], ["O", "2c", 0.1005, 0.2336, 0.1494], ["O", "2c", 0.1803, 0.2709, 0.9595], ["O", "2c", 0.2143, 0.2294, 0.5495], ["O", "2c", 0.2927, 0.2667, 0.3587], ["O", "2c", 0.3896, 0.2241, 0.7707], ["O", "2c", 0.4401, 0.234, 0.6248], ["O", "2c", 0.4557, 0.2594, 0.1231], ["O", "2c", 0.5036, 0.2741, 0.2712], ["O", "2c", 0.6008, 0.2332, 0.8592], ["O", "2c", 0.6793, 0.2724, 0.0495], ["O", "2c", 0.7149, 0.2294, 0.4591], ["O", "2c", 0.7934, 0.2666, 0.6497], ["O", "2c", 0.8896, 0.2241, 0.2377], ["O", "2c", 0.9402, 0.2341, 0.3836], ["O", "2c", 0.9547, 0.2659, 0.8839], ["O", "2c", 1.0049, 0.276, 0.738]], "relaxed_in": "r²SCAN", "starting_structure": "a guess, made by putting other elements into another crystal's structure, and relaxing or resizing it with learned potentials"}, "ground_state": {"method": "r²SCAN", "program": "dft", "energy_above_hull_meV_per_atom": 0, "magnetic_order": "ferrimagnetic"}, "notes_on_the_results": {"notes": ["By Löwdin's projections in the DFT code, Ir's d orbitals hold 7.08 electrons, and dxy + dx²−y² − (dxz + dyz)/2 − dz² is +0.56, with z along the axis of Vzz. These counts move charge from anions to cations, so they compare only between sites with like neighbours, and to about 0.03 electron. A positive imbalance makes Vzz more positive, but uneven p orbitals, which aren't counted, often outweigh it.", "The gradient at Ir is less sure than the known error says.", "Where the asymmetry is near 1, Vzz's sign and axis say little.", "The remaining notes are on the crystal's structure and ground state.", "The ground state's band edges weren't searched for again with spin–orbit coupling, so its gap with that may be too wide.", "Without a U, the gap in r²SCAN of a compound with moments on an open d shell can be several times too narrow."]}, "run_times": {"this_property": ["r²SCAN single point with electric field gradients (80 atoms, 40 k-points, spin-polarised): 5.2 min on 16 vCPUs (Intel Xeon).", "r²SCAN single point (80 atoms, 40 k-points, spin-polarised): 23 min on 16 vCPUs (Intel Xeon).", "Together these used 7.4 vCPU-hours."]}}